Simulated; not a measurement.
{"formula": "Ti2PtZn2", "space_group": "I4/mmm", "property": "orbital make-up of the electronic states", "method": {"name": "r²SCAN, with Löwdin's projections of the states", "program": "our DFT code", "known_error": "In our tests on 61 crystals, our DFT code and VASP agreed within 0.05 eV on a centre and 1 point on a share nine times in ten, but another choice of orbitals often changes a share by 10 to 60% of itself, and typically moves a centre by 0.1 eV, or by 0.3 for an early metal's d and 0.7 for a metal's p."}, "notes": ["Our DFT code projects the states on free atoms' orbitals, made orthogonal by Löwdin's method, and our own script averages over energy, so counts and shares are approximate.", "A shell's centre is the mean energy of the middle 80% of its filled states, over all its element's atoms, and its marks are the means around their 10% and 90% points. Its count includes its share of the bonds, so a formally empty shell has one too.", "In our tests against measurement (in arXiv:1505.05245 and arXiv:2007.11150), r²SCAN put the d states of Zn and Cd 1.6 to 3.2 eV too high.", "Energies are from the Fermi level, and states are counted down to −12 eV, or −17 for Ti 3d and Zn 3d. A shell may have gaps between its marks, so its centre is a mean and needn't be a level. Weight in a distant band can pull a mark far out, and the centre too.", "Densities of states are of both spins, and are converged to about 5%, except beside narrow peaks and in dips. Those at the Fermi level are averaged over about 0.1 eV, so beside a steep edge they take in its tail.", "The rest of the states lies in shells that aren't named, such as most elements' outer s, or in no orbital, as between the atoms. Most metals' empty p shells aren't projected on, so their neighbours' counts and shares take in part of that weight.", "These states are calculated without spin–orbit coupling, which would split Pt 5d.", "The remaining notes are on the crystal's structure and ground state.", "r²SCAN can give a metal moments that are too large, or that the real one lacks, and can choose the wrong order."], "values": {"filled_shells": {"Ti 3d": {"electrons_per_atom": 3.0, "centre_eV": -1.81, "lower_mark_eV": -5.0, "upper_mark_eV": -0.3}, "Pt 5d": {"electrons_per_atom": 8.9, "centre_eV": -4.17, "lower_mark_eV": -5.7, "upper_mark_eV": -2.3}, "Zn 3d": {"electrons_per_atom": 10.0, "centre_eV": -7.55, "lower_mark_eV": -8.1, "upper_mark_eV": -7.1}}, "states_at_the_fermi_level_per_eV_per_atom": 0.42, "mean_states_per_eV_per_atom_in_ranges_from_the_fermi_level": {"−1.5 to 0 eV": 0.68, "−0.3 to 0 eV": 0.46, "0 to 0.3 eV": 0.43, "0 to 1.5 eV": 0.72}, "shares_at_the_fermi_level_percent": {"Ti 3d": 69, "Pt 5d": 11, "Zn 3d": 1, "the rest": 19}, "states_at_the_fermi_level_per_eV_per_atom_of_its_element": {"Ti 3d": 0.72, "Pt 5d": 0.22, "Zn 3d": 0.01}}, "structure": {"cell": {"a": 2.823, "c": 18.954}, "sites": [["Ti", "4e", 0, 0, 0.3988], ["Pt", "2a", 0, 0, 0], ["Zn", "4e", 0, 0, 0.2042]], "relaxed_in": "r²SCAN", "starting_structure": "a calculated one from the Alexandria database"}, "ground_state": {"method": "r²SCAN", "program": "our DFT code", "energy_above_hull_meV_per_atom": 73, "magnetic_order": "antiferromagnetic"}, "notes_on_the_results": {"notes": ["Within 1.5 eV of the Fermi level the density of states, per eV and atom and averaged over about 0.1 eV, is highest (1.03) at +1.45 eV. Within 1.5 eV of the Fermi level it is lowest (0.42) at the Fermi level."]}, "run_times": {"this_property": ["Our DFT code, r²SCAN single point with density of states (5 atoms, 13×13×13 k-mesh, 23×23×23 k-mesh for the density of states, spin-polarised): 63 s on 16 vCPUs (AMD EPYC)."]}}